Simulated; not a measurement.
{"formula": "In3ZrF7", "space_group": "P1", "property": "band gap under pressure", "method": {"name": "r²SCAN+rVV10, from cells of slightly less and more volume with the shape and atoms relaxed, at 0 K", "program": "dft", "known_error": "In our tests of r²SCAN on nine mostly stiff crystals without moments, the gap's dE/d ln V was on average 1.0 eV from the measured one and its dE/dP 7 meV per GPa, though a soft crystal's error per GPa can be many times that."}, "notes": ["Its molecules, chains or layers are only weakly bound to one another, so the modulus, and any slope per GPa, is rough.", "The remaining notes are on the crystal's structure and ground state.", "The gap of a halide in r²SCAN+rVV10 is typically 25 to 35% too narrow, by our tests."], "caution": "The crystal's structure or ground state is in some doubt; see the notes after the results.", "values": {"gap_slope_with_pressure_meV_per_GPa": -191, "gap_slope_with_log_volume_eV": 4.0, "least_direct_gap_slope_with_log_volume_eV": 3.91, "hydrostatic_bulk_modulus_GPa": 21.0}, "structure": {"cell": {"a": 5.223, "b": 6.39, "c": 6.407, "alpha": 105.53, "beta": 108.59, "gamma": 93.67}, "sites": [["In", "1a", 0, 0, 0], ["In", "1a", 0.2356, 0.77, 0.447], ["In", "1a", 0.7243, 0.1811, 0.4178], ["Zr", "1a", 0.4773, 0.4727, 0.8978], ["F", "1a", 0.1809, 0.3808, 0.5752], ["F", "1a", 0.201, 0.3627, 0.0189], ["F", "1a", 0.3697, 0.7727, -0.0757], ["F", "1a", 0.5876, 0.1721, 0.822], ["F", "1a", 0.7428, 0.5587, 0.7539], ["F", "1a", 0.7596, 0.5726, 0.2164], ["F", "1a", 0.9773, 0.972, 0.6392]], "relaxed_in": "r²SCAN+rVV10", "starting_structure": "a calculated one from the Alexandria database"}, "ground_state": {"method": "r²SCAN+rVV10", "program": "dft", "energy_above_hull_meV_per_atom": 60, "band_gap_eV": 2.3, "magnetic_order": "none"}, "notes_on_the_results": {"notes": ["With 2% less and more volume (steps of 0.02 in ln V), and the shape and atoms relaxed, the pressure changes by +0.45 and −0.39 GPa, which is a bulk modulus of 21.0 GPa. Each 1% of volume changes a by 0.42%, b by 0.19% and c by 0.46%, and the angles too.", "The r²SCAN+rVV10 gap changes by −80 meV when squeezed and by +80 meV when stretched, so dE/d ln V is 4.00 eV and dE/dP is −190.7 meV per GPa.", "The least direct gap changes by −77 meV when squeezed and by +79 meV when stretched, so its dE/d ln V is 3.91 eV and its dE/dP is −186.3 meV per GPa.", "The remaining notes are on the crystal's structure and ground state.", "The crystal's relaxation moved far from the starting structure."]}, "run_times": {"this_property": ["r²SCAN+rVV10 relaxation in a fixed cell, 11 runs (11 atoms, 210 k-points): from 16 s (1 step) to 37 s (6 steps) on 16 vCPUs (AMD EPYC), summing to 5.1 min.", "r²SCAN+rVV10 single point with band energies, 3 runs (11 atoms, bands at 109 k-points): from 10 s (48 k-points) to 13 s (60 k-points) on 16 vCPUs (AMD EPYC), summing to 35 s.", "Together these used 90 vCPU-minutes."]}}